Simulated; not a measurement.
{"material": "amorphous SiO₂/largely crystalline HfO₂ with an oxide layer of 50% Dy and 50% Hg", "family": "dipole layers between amorphous silica and largely crystalline hafnia", "design": {"dopant": "Hg", "codopant": "Dy", "share": 50}, "added_cations_1e14_per_cm2": {"Dy": 3.63, "Hg": 3.63}, "method": "Learned potentials made this structure. NEP89 quenched the two films, and PET-MAD relaxed them, and then, with every mass set to 25 u, melted the middle of the stack at 5000 K, held it at 3200 K for 4.5 ps, cooled it to 1400 K in 9 ps and then to 100 K, and relaxed it. r²SCAN in our DFT code at 500 eV (PAW, Γ point, dipole correction) then relaxed it for up to 12 steps, towards 0.12 eV/Å. Atoms tagged 0 stayed where the potentials put them, and those tagged 2 moved as one body. The undoped stacks' and crystalline oxides' values were calculated beforehand in our DFT code, with the same PAW files. A threshold shift is the vacuum step of a blank, which is the same stack with a layer of HfO₂, less this stack's. The learned potential is poor for open 4f shells, so it melted Y in place of Dy, and only the DFT relaxation tells the two apart. There Dy is trivalent, with its 4f electrons held in the core, so their levels are left out of the gap.", "check_against_measurements": "This method missed its check: for six elements, differences between mean shifts were 0.32 V off, where 0.25 was allowed and predicting no change gives 0.44. That supports a large change's direction, and not its size. The other quantities are unchecked. Measured with Dy alone, in other stacks: about −0.25 V from a 1 nm cap, of which an unknown share reached the interface (Van Elshocht et al., Journal of Vacuum Science and Technology B 27, 209, 2009). No measured shift was compared for Hg.", "limits": "There is no silicon channel, gate metal or fixed charge, and the layer was put at the interface by hand. The potentials have no explicit long-range electrostatics. PET-MAD's energies favour large dipoles more than r²SCAN's do, so it probably exaggerates differences between layers. The slab's free faces can set its gap. The melt's height is fixed by an assumed volume for each oxide, which the added thickness mostly repeats.", "note": "This is one small glass. Its step scatters from glass to glass by 0.6 to 1.2 V, depending on the layer, so only the mean of many is a prediction. A state's shares are as our DFT code divides it among the atoms, and another division would give other shares.", "caution": "Some of these results are doubtful; see the notes after them.", "zero_of_the_shifts": "The blank only adds HfO₂ to HfO₂, which should shift nothing, yet its vacuum step lies 0.26 ± 0.05 V from that of the stack with no layer, for an unknown cause. So the zero of these shifts is unsure by about that much, and those from the blank were mostly more negative than the measured ones.", "r2SCAN": {"vacuum_step_hafnia_less_silica_eV": -0.435, "slab_gap_eV": 2.322, "highest_filled_state_shares": {"Si": 0.0, "O": 0.95, "Hf": 0.05, "Dy": 0.01, "Hg": 0.0}, "lowest_empty_state_shares": {"Si": 0.02, "O": 0.49, "Hf": 0.05, "Dy": 0.01, "Hg": 0.43}, "threshold_shift_V": -1.108, "largest_force_left_eV_per_angstrom": 0.61, "dopants": {"Dy": {"effective_coordination_number": 4.62, "oxygen_bond_angstrom": 2.212, "share_of_its_oxygens_on_Si": 0.39, "share_of_its_oxygens_on_Hf": 0.67}, "Hg": {"effective_coordination_number": 2.62, "oxygen_bond_angstrom": 2.08, "share_of_its_oxygens_on_Si": 0.4, "share_of_its_oxygens_on_Hf": 0.6}}, "Si_O_Si_bridges": 40, "oxygens_on_one_Si": 16, "O_O_bonds": 0}, "structure_from_the_learned_potentials": {"cell_angstrom": [10.5, 10.5, 29.0], "elements": "Si O Si Si Si O O O O Si O O Si O O O O O Si O O Si O O Si Si O Si O Si O O O O Si O O Si O Si O O O Si Si O Si Si Si O Si O O O Si O O O O O O O O Si O O O O O Si O O Hf O Hf O O O O O O Hf O O O Hf Hf O Hf O O Hf Hf Hf O O Hf O Hf O O Hf Hf Hf O Hf O O O Hf O O Hf Hf Hf O O O O O O Hf O O Hf O O O O O O O O O O Hf O O Hf Hf O O O O O O Dy O Dy Hg O Dy Hg Hg O O Hg O Dy O O O", "tags": "000010011100010000011100110110011101101110000110110000111001101111001000221212122212212122222111211121122122221122122121122111222221111112111111111111111111111111", "positions_angstrom": [[8.664, 9.329, 6.218], [10.185, 8.838, 6.157], [7.684, 6.596, 6.071], [7.259, 2.282, 8.496], [6.544, 8.922, 11.108], [2.057, 10.131, 6.139], [5.978, 1.662, 7.703], [6.183, 7.948, 12.362], [3.682, 3.459, 14.923], [2.851, 2.42, 9.024], [9.453, 3.037, 5.224], [3.985, 9.291, 7.614], [4.941, 5.082, 6.244], [1.771, 9.818, 10.543], [10.035, 4.465, 7.473], [1.264, 8.725, 8.202], [8.048, 9.364, 7.738], [1.68, 3.224, 8.27], [7.469, 8.053, 8.537], [5.035, 1.933, 16.604], [3.244, 7.769, 9.592], [4.676, 3.521, 16.197], [6.226, 5.941, 5.728], [8.746, 0.332, 5.607], [5.285, 4.459, 9.233], [1.61, 0.225, 14.103], [8.416, 2.32, 7.381], [7.307, 1.377, 11.426], [4.158, 3.288, 9.317], [5.539, 1.998, 6.157], [4.389, 0.881, 5.887], [9.62, 5.793, 12.021], [0.104, 1.225, 11.47], [7.709, 1.522, 9.866], [3.386, 0.126, 6.928], [10.442, 3.243, 13.474], [0.417, 4.911, 9.883], [2.026, 5.938, 6.091], [7.224, 10.282, 11.746], [1.654, 0.758, 11.248], [6.753, 3.747, 9.015], [6.88, 1.986, 5.234], [7.811, 8.13, 5.469], [4.512, 8.522, 8.915], [0.859, 4.606, 8.387], [5.939, 2.138, 11.84], [10.03, 1.782, 12.882], [1.22, 8.806, 6.581], [0.518, 5.874, 11.196], [5.331, 5.422, 10.522], [9.922, 4.499, 5.844], [8.8, 5.603, 5.448], [1.813, 5.718, 7.692], [5.887, 7.891, 8.396], [2.098, 1.75, 19.064], [1.7, 5.33, 12.136], [1.813, 9.15, 13.913], [4.932, 5.23, 7.847], [3.539, 5.602, 5.625], [0.823, 7.376, 10.572], [10.478, 0.65, 14.001], [0.9, 5.006, 5.328], [5.193, 9.319, 10.249], [1.724, 8.4, 9.72], [7.686, 8.249, 10.13], [5.916, 6.979, 18.048], [4.967, 3.49, 5.933], [1.839, 7.519, 5.838], [6.025, 4.326, 15.836], [8.409, 1.913, 5.81], [7.998, 6.759, 7.685], [3.024, 1.074, 8.172], [6.259, 5.194, 22.25], [7.371, 3.444, 21.96], [1.929, 8.619, 18.448], [10.092, 10.442, 21.762], [8.671, 5.223, 19.846], [7.701, 1.695, 23.774], [9.657, 4.422, 17.576], [4.892, 1.691, 23.726], [10.091, 3.437, 21.758], [3.595, 10.441, 23.349], [8.649, 5.478, 15.186], [2.123, 10.44, 21.957], [7.372, 10.446, 21.96], [9.75, 10.385, 19.531], [1.007, 1.691, 22.239], [0.784, 5.159, 20.016], [1.009, 8.691, 22.242], [2.451, 8.692, 23.772], [2.45, 1.694, 23.765], [8.847, 3.441, 23.347], [1.009, 5.19, 22.24], [4.917, 3.627, 19.637], [5.947, 8.741, 20.051], [0.182, 7.738, 15.41], [6.26, 8.695, 22.248], [6.536, 3.546, 18.437], [4.629, 6.924, 19.638], [1.499, 5.543, 15.928], [4.843, 10.444, 21.766], [2.158, 5.143, 18.379], [2.168, 7.64, 15.107], [8.846, 10.444, 23.349], [7.703, 5.192, 23.776], [9.823, 3.664, 19.47], [10.145, 1.692, 23.718], [4.893, 5.193, 23.725], [2.121, 6.941, 21.958], [6.257, 1.694, 22.249], [3.449, 5.088, 19.89], [5.91, 5.324, 20.186], [3.595, 6.94, 23.35], [3.593, 3.441, 23.349], [4.496, 10.486, 19.729], [10.09, 6.94, 21.758], [4.893, 8.691, 23.722], [2.888, 8.848, 16.522], [2.45, 5.191, 23.771], [2.3, 0.877, 12.754], [5.943, 1.554, 20.047], [8.849, 6.942, 23.35], [7.703, 8.698, 23.776], [8.929, 1.856, 19.338], [10.053, 6.098, 16.454], [3.95, 4.088, 17.604], [4.842, 6.942, 21.765], [10.145, 5.189, 23.715], [4.842, 3.442, 21.767], [2.122, 3.443, 21.954], [10.145, 8.687, 23.718], [8.634, 7.069, 17.743], [3.49, 2.009, 19.866], [3.413, 8.771, 19.822], [0.898, 1.31, 20.066], [9.747, 6.904, 19.672], [0.697, 8.668, 20.122], [7.371, 6.945, 21.966], [7.15, 8.59, 18.286], [3.908, 0.204, 16.371], [0.342, 9.883, 17.898], [8.615, 8.606, 19.812], [2.746, 0.388, 18.292], [4.743, 10.142, 14.691], [2.256, 0.884, 15.409], [3.147, 6.894, 18.19], [6.952, 1.509, 18.1], [2.388, 1.938, 10.482], [8.606, 4.555, 13.306], [6.706, 8.396, 14.263], [1.468, 3.079, 18.379], [2.022, 4.41, 14.087], [4.208, 6.06, 12.11], [9.486, 9.481, 16.128], [8.257, 10.306, 18.025], [8.424, 2.033, 12.521], [5.101, 1.03, 13.312], [0.689, 6.871, 18.144], [7.193, 5.269, 17.414], [3.291, 6.442, 13.957], [7.328, 8.882, 16.077], [5.425, 10.181, 17.934]]}, "structure_after_r2SCAN": {"cell_angstrom": [10.5, 10.5, 29.0], "elements": "Si O Si Si Si O O O O Si O O Si O O O O O Si O O Si O O Si Si O Si O Si O O O O Si O O Si O Si O O O Si Si O Si Si Si O Si O O O Si O O O O O O O O Si O O O O O Si O O Hf O Hf O O O O O O Hf O O O Hf Hf O Hf O O Hf Hf Hf O O Hf O Hf O O Hf Hf Hf O Hf O O O Hf O O Hf Hf Hf O O O O O O Hf O O Hf O O O O O O O O O O Hf O O Hf Hf O O O O O O Dy O Dy Hg O Dy Hg Hg O O Hg O Dy O O O", "tags": "000010011100010000011100110110011101101110000110110000111001101111001000221212122212212122222111211121122122221122122121122111222221111112111111111111111111111111", "positions_angstrom": [[8.664, 9.329, 6.218], [10.185, 8.838, 6.157], [7.684, 6.596, 6.071], [7.259, 2.282, 8.496], [6.456, 8.892, 11.023], [2.057, 10.131, 6.139], [5.978, 1.662, 7.703], [5.967, 7.772, 12.071], [3.72, 2.742, 14.375], [2.854, 2.421, 9.014], [9.453, 3.037, 5.224], [3.985, 9.291, 7.614], [4.941, 5.082, 6.244], [1.887, 9.808, 10.435], [10.035, 4.465, 7.473], [1.264, 8.725, 8.202], [8.048, 9.364, 7.738], [1.68, 3.224, 8.27], [7.469, 8.053, 8.537], [4.967, 1.19, 16.117], [3.256, 7.721, 9.567], [4.682, 2.785, 15.699], [6.226, 5.941, 5.728], [8.746, 0.332, 5.607], [5.323, 4.413, 9.18], [1.448, -0.098, 13.873], [8.416, 2.32, 7.381], [7.186, 1.29, 11.374], [4.195, 3.252, 9.27], [5.539, 1.998, 6.157], [4.389, 0.881, 5.887], [9.314, 5.745, 11.686], [0.057, 1.098, 11.238], [7.66, 1.45, 9.829], [3.386, 0.126, 6.928], [10.406, 3.081, 13.137], [0.582, 4.938, 9.928], [2.026, 5.938, 6.091], [7.074, 10.215, 11.758], [1.634, 0.716, 11.124], [6.813, 3.761, 8.981], [6.88, 1.986, 5.234], [7.811, 8.13, 5.469], [4.512, 8.522, 8.915], [0.859, 4.606, 8.387], [5.901, 2.17, 11.764], [9.973, 1.59, 12.673], [1.22, 8.806, 6.581], [0.338, 5.971, 11.192], [5.399, 5.365, 10.454], [9.922, 4.499, 5.844], [8.8, 5.603, 5.448], [1.813, 5.718, 7.692], [5.887, 7.891, 8.396], [2.025, 1.003, 18.521], [1.314, 5.651, 12.443], [1.55, 8.86, 13.418], [4.932, 5.23, 7.847], [3.539, 5.602, 5.625], [0.747, 7.429, 10.526], [10.359, 0.448, 13.781], [0.9, 5.006, 5.328], [5.159, 9.414, 10.159], [1.744, 8.367, 9.694], [7.69, 8.294, 10.111], [5.861, 6.247, 17.536], [4.967, 3.49, 5.933], [1.839, 7.519, 5.838], [6.05, 3.541, 15.32], [8.409, 1.913, 5.81], [7.998, 6.759, 7.685], [3.024, 1.074, 8.172], [6.195, 4.439, 21.717], [7.306, 2.689, 21.426], [1.876, 7.873, 17.903], [10.028, 9.687, 21.229], [8.604, 4.478, 19.308], [7.637, 0.94, 23.24], [9.541, 3.68, 17.04], [4.828, 0.937, 23.192], [10.027, 2.682, 21.224], [3.53, 9.686, 22.815], [8.437, 4.935, 14.802], [2.058, 9.686, 21.423], [7.308, 9.691, 21.427], [9.686, 9.647, 19.055], [0.943, 0.936, 21.706], [0.725, 4.422, 19.463], [0.945, 7.936, 21.708], [2.386, 7.938, 23.238], [2.385, 0.939, 23.231], [8.782, 2.687, 22.813], [0.944, 4.435, 21.706], [4.855, 2.888, 19.111], [5.875, 8.003, 19.547], [0.049, 6.979, 14.822], [6.195, 7.941, 21.715], [6.45, 2.798, 17.922], [4.557, 6.173, 19.105], [1.43, 4.738, 15.546], [4.779, 9.689, 21.232], [2.108, 4.412, 17.786], [1.937, 7.133, 14.308], [8.782, 9.689, 22.815], [7.639, 4.438, 23.242], [9.764, 2.927, 18.937], [10.08, 0.938, 23.185], [4.829, 4.438, 23.191], [2.057, 6.186, 21.424], [6.192, 0.94, 21.716], [3.395, 4.342, 19.318], [5.849, 4.575, 19.65], [3.531, 6.186, 22.816], [3.528, 2.686, 22.815], [4.405, 9.744, 19.221], [10.025, 6.186, 21.225], [4.828, 7.936, 23.188], [2.714, 8.104, 15.887], [2.386, 4.436, 23.237], [2.173, 0.781, 12.666], [5.873, 0.79, 19.511], [8.784, 6.187, 22.816], [7.638, 7.943, 23.242], [8.868, 1.136, 18.832], [9.994, 5.381, 15.988], [3.894, 3.374, 17.037], [4.777, 6.187, 21.232], [10.08, 4.435, 23.181], [4.777, 2.687, 21.233], [2.058, 2.688, 21.42], [10.08, 7.932, 23.184], [8.588, 6.353, 17.269], [3.42, 1.276, 19.311], [3.356, 8.013, 19.293], [0.838, 0.57, 19.536], [9.697, 6.158, 19.167], [0.653, 7.928, 19.582], [7.307, 6.19, 21.432], [7.111, 7.838, 17.864], [3.854, -0.577, 15.915], [0.261, 9.152, 17.387], [8.566, 7.848, 19.374], [2.668, -0.404, 17.818], [4.547, 9.666, 14.09], [2.141, 0.306, 15.244], [3.087, 6.17, 17.66], [6.878, 0.766, 17.582], [2.412, 1.962, 10.493], [8.424, 4.259, 12.874], [6.571, 8.008, 13.944], [1.409, 2.331, 17.827], [2.048, 3.88, 13.721], [4.378, 5.63, 12.126], [9.452, 8.761, 15.706], [8.173, 9.563, 17.653], [8.37, 1.872, 12.397], [4.828, 0.989, 13.124], [0.617, 6.149, 17.612], [7.159, 4.535, 16.943], [3.434, 5.792, 13.836], [7.297, 8.302, 15.72], [5.326, 9.425, 17.413]]}, "notes_on_the_results": {"known_limit": "Where our DFT code holds a lanthanide's 4f shell in the core, it uses pslibrary's PAW files with an added f projector. That projector was set by agreement with VASP, so a repeat in VASP isn't wholly independent. "}, "run_times": ["melt and quench of 2 cells with the learned potential PET-MAD, 64 runs (162 atoms): 2,277 to 5,205 s each on 4 vCPUs (AMD EPYC, Intel Xeon).", "r²SCAN relaxation in our DFT code, 122 runs (162 atoms): 187 to 1,549 s each on 16 vCPUs (AMD EPYC, Intel Xeon).", "HSE06 single point in our DFT code, 3 runs (162 atoms): 560 to 1,473 s each on 16 vCPUs (AMD EPYC, Intel Xeon)."]}